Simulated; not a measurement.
{"formula": "Ta4Nb3Mo", "space_group": "P4/mmm", "property": "plasma frequency and Fermi velocity", "method": {"name": "r²SCAN", "program": "The DFT code and BoltzTraP2 26.3.1", "known_error": "In our tests on 28 metals, its plasma frequencies missed the measured ones by 13% in the median and were mostly too high, most of all in the magnets Fe and FeSn, at 1.7 and 2.6 times the measured."}, "notes": ["BoltzTraP2 interpolated the bands from 900 irreducible k-points. The sums over the Fermi surface are at 300 K, without spin–orbit coupling. The plasma frequency is Drude's, unscreened. All electrons are taken to have one mean free path λ, which isn't calculated. Correlations that make electrons heavier are left out."], "values": {"plasma_frequency_eV": 7.48, "rms_fermi_velocity_1e5_m_per_s": 5.65, "resistivity_times_mean_free_path_1e-16_ohm_m2": 5.33, "lowest_plasma_frequency_eV": 6.47, "highest_plasma_frequency_eV": 7.94, "resistivity_times_mean_free_path_along_best_axis_1e-16_ohm_m2": 4.65, "resistivity_times_mean_free_path_along_worst_axis_1e-16_ohm_m2": 7.56}, "structure": {"cell": {"a": 3.272, "c": 13.209}, "sites": [["Ta", "2g", 0, 0, 0.1267], ["Ta", "2g", 0, 0, 0.3814], ["Nb", "1c", 0.5, 0.5, 0], ["Nb", "2h", 0.5, 0.5, 0.252], ["Mo", "1d", 0.5, 0.5, 0.5]], "relaxed_in": "r²SCAN", "starting_structure": "a calculated one from the Alexandria database"}, "ground_state": {"method": "r²SCAN", "program": "dft", "energy_above_hull_meV_per_atom": 22, "magnetic_order": "none"}, "notes_on_the_results": {"notes": ["The plasma frequency is 7.94 eV in the ab plane and 6.47 along c, with a root mean square of 7.48. On their own k-mesh, these sums have 1.19 states per eV and atom at the Fermi level.", "The resistivity times λ is 4.65 × 10⁻¹⁶ Ω m² in the ab plane and 7.56 along c, with a harmonic mean of 5.33."]}, "run_times": {"this_property": ["r²SCAN single point with band energies, 2 runs (8 atoms, 288 k-points): 15 s (bands at 70 k-points) and 20 s (bands at 156 k-points) on 4 vCPUs (AMD EPYC).", "r²SCAN single point with band energies, 5 runs (8 atoms, 288 k-points): from 12 s to 15 s (both of those: bands at 320 k-points) on 16 vCPUs (AMD EPYC), summing to 67 s.", "BoltzTraP2, band interpolation and Boltzmann transport, 4 runs (8 atoms, 12 bands): from 8 s (70 irreducible k-points) to 12 s (900 irreducible k-points) on 4 vCPUs (AMD EPYC), summing to 37 s.", "Together these used 23 vCPU-minutes."]}}